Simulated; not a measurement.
{"formula": "Rb2AgAu3I8", "space_group": "C2/c", "property": "effective masses", "method": {"name": "r²SCAN+rVV10 without spin–orbit coupling or phonons, as the bare bands' conductivity masses, averaged over each edge's carriers at 300 K", "program": "The DFT code and BoltzTraP2 26.3.1", "known_error": "We have no test on the edges of a gap that may lie between d levels, whose masses depend strongly on the functional."}, "notes": ["A carrier's mass is the harmonic mean over directions.", "The distance to the next band is the least at one k-point, among the states within 0.1 eV of the edge.", "Spin–orbit coupling on its heavy atoms can change the masses markedly.", "Coordinates of k are in the reciprocal axes of the conventional cell.", "The remaining notes are on the crystal's structure and ground state.", "r²SCAN+rVV10 puts Cu's and Ag's filled d levels too high, so such a compound's gap is typically 1 to 2 eV too narrow, and can close."], "structure": {"cell": {"a": 13.235, "b": 7.531, "c": 20.79, "beta": 102.23}, "sites": [["Rb", "8f", 0.2063, 0.4729, 0.0932], ["Ag", "4e", 0, 0.9726, 0.25], ["Au", "4a", 0, 0, 0], ["Au", "8f", 0.0959, 0.4984, 0.3015], ["I", "8f", 0.0292, 0.2257, 0.3563], ["I", "8f", 0.049, 0.2805, 0.9342], ["I", "8f", 0.1774, 0.2399, 0.7486], ["I", "8f", 0.196, 0.0322, 0.5654]], "relaxed_in": "r²SCAN+rVV10", "starting_structure": "a measured one from the Crystallography Open Database"}, "values": {"electron_mass_mₑ": 0.81, "electron_masses_by_direction_mₑ": {"at 20° from [101]": 0.34, "at 5° from [10−1]": 1.9, "along b": 4.2}, "electron_density_of_states_mass_mₑ": 1.2, "effective_density_of_conduction_states_at_300_K_per_cm3": 3.2e+19, "conduction_bottom_at": "zone-boundary point k = (1, 0, 0)", "distance_to_the_next_conduction_band_eV": 0.12, "hole_mass_mₑ": 1.1, "hole_masses_by_direction_mₑ": {"at 17° from [101]": 0.46, "along b": 4.2, "at 9° from [10−1]": 4.6}, "hole_density_of_states_mass_mₑ": 3.0, "effective_density_of_valence_states_at_300_K_per_cm3": 1.3e+20, "valence_top_at": "near k = (1, 0.22, 0)", "distance_to_the_next_valence_band_eV": 0.05}, "ground_state": {"method": "r²SCAN+rVV10", "program": "dft", "energy_above_hull_meV_per_atom": 0, "magnetic_order": "none"}, "notes_on_the_results": {"notes": ["The valence band comes within 0.02 eV of its top at the zone-boundary point k = (1, 0, 0) too."]}, "run_times": {"this_property": ["r²SCAN+rVV10 single point with band energies, 7 runs (28 atoms, 30 k-points): from 14 s (bands at 1 k-point) to 8.5 min (bands at 265 k-points) on 16 vCPUs, summing to 25 min.", "BoltzTraP2, band interpolation and Boltzmann transport (28 atoms, 10 bands, 662 irreducible k-points): 18 s on 4 vCPUs (AMD EPYC).", "Together these used 6.6 vCPU-hours."]}}